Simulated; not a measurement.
{"fragment": "WF6", "formula": "WF6", "covered_by": "H*, 9 in the cell, or 7.2 a nm²", "face": "tetragonal WSi₂(112)", "about": "Part of a network of reactions for the thermal atomic layer deposition of WSi2 on itself. The slab was cut from the crystal at rev-vdW-DF2's lattice (a = 3.226, c = 7.858 Å), and is 8.4 Å thick, with its lowest 57% of atoms held and Si outermost. In rev-vdW-DF2 it had the lowest surface energy of 19 endings of 9 low-index faces that aren't polar, each in its smallest cell, at chemical potentials midway between those of the film's equilibria with its two neighbouring solids. In rev-vdW-DF2's tests of this slab with Cl, CO and an adatom, a finer k-mesh than the energies' moved an energy of adsorption by up to 0.005 eV (0.3%), a wider cell (where the site was the same) by 0.04 eV (2.4%), and more held layers by 0.09 eV (5.5%), where the percentages are of those energies' mean size. Its outer atoms shift off their symmetric places, in patterns that lie within 0.02 eV a cell of one another. The film is taken to be this form of the crystal, though it may grow in another, or be amorphous.", "method": "Plane-wave PAW DFT in our DFT code. rev-vdW-DF2 made the structures and vibrations, from starts that learned potentials proposed, and r²SCAN+rVV10, optB88-vdW and RPBE are single points on those structures. optB88-vdW is close kin to rev-vdW-DF2, so their agreement shows little. RPBE has no dispersion, so it binds large fragments too weakly, to the slab and to each other. A star marks what is adsorbed. Energies are electronic, with no zero-point energy unless they say so. PET-MAD ran with D3 dispersion. The slab is W24Si60, with its lowest 48 atoms held, in a cell of 1.24 nm² by 27.5 Å, with a dipole correction. Its k-mesh is 2×2 shifted for structures and 3×3 for energies, which are extrapolated from a Gaussian smearing of 0.2 eV. Each energy had a search for lower electronic states. rev-vdW-DF2's also tested for a magnet, and the other methods have spin only where it found one. In a bond or a structure the slab's atoms are marked (s) and the layer's (l), and z is from the slab's highest atom under the layer alone. Atoms count as bonded within 1.22 times the sum of their covalent radii plus 0.1 Å, and hollows of different stacking aren't told apart. Wavenumbers are with the slab held still, so by the reduced mass the stretch of a bond to one of its atoms is too low, by up to about half where that atom is much the lighter. The layer is held still too, so the stretch of a heavy atom's bond to one of its light atoms can be several times too low. The layer's copies are spectators, and whatever the equation names is added to them. Every structure has that same count, which stay whole on the slab but are arranged anew, and its energy is taken against the layer alone, as its own search arranged it, which needn't be the lowest way. What is added can squeeze the spectators into the rest of a small cell, which can cost more than on a wide face at this coverage. Only a metal atom that is added, bare or in a complex, may bond to spectators, and not if one of its ligands is their like. Any other bond to one counts as another species, and so as another step. Whether such a layer would form, or last at a process's temperature, isn't tested here.", "the_layer_alone_in_rev-vdW-DF2": {"copies_by_their_bonds": {"H to 1 Si": 6, "H to 1 W": 3}}, "known_errors": ["Against 9 binding energies of H, O and small molecules on Ru, Rh and Ir, derived from measurements, the mean absolute error was 0.33 eV (29% of the mean size) in rev-vdW-DF2, 0.49 (43%) in r²SCAN+rVV10, 0.33 (29%) in optB88-vdW and 0.29 (25%) in RPBE. In rev-vdW-DF2, all of them were too strong. RPBE's error is mostly that of NH₃ and two alkanes, which it binds too weakly or not at all. In rev-vdW-DF2, 7 differences between them of over 0.2 eV (0.61 on average) were 25% off, and 100% had the right sign. So rev-vdW-DF2 missed our pass mark (0.2 eV and 25%, with differences under 50% off and 85% right in sign). Trends between faces are barely tested. No measured case had a halogen, a precursor or a large ligand, or was on Mo or a compound.", "In all 26 whole reactions that were checked against tabulated enthalpies (of metal halides, carbonyls and RuO₄), all four methods put the way from the gaseous precursor to the film too far uphill, by a mean 1.6 to 1.9 eV a molecule (47% to 57% of the mean size). Their spread doesn't show this error, and how it's shared among the steps is unknown.", "That check is of clean faces. Among spectators only two values were checked, water's binding among O on Ru and CO's barrier to burning among O on Rh (with 0.44 of a layer, against the measured 0.5), and the mean absolute error was 0.18 eV (20% of the mean size) in rev-vdW-DF2, 0.33 (37%) in r²SCAN+rVV10, 0.18 (21%) in optB88-vdW and 0.27 (30%) in RPBE. These are too few for a pass.", "A lower arrangement may exist. A fragment that is no step's reactant has seldom had such a start.", "Of 161 random states and tops on covered faces, a search twice as long from another seed found one lower by over 0.1 eV for 29 (18%), by 1.12 eV at most, and only a higher one for 25. It found one for 1 of the 2 that had none.", "In 14 random cases with no spin in the narrower cells, VASP's r²SCAN+rVV10 gave the saddles' heights over their two ends within 0.008 eV of this program's on average (1.0% of their mean size), and 0.04 eV at worst."], "search": "The learned potential PET-MAD relaxed 56 starts, and then 48 changes to the lowest. The starts brought the free molecule down onto the layer or into a hole in it, or took its poses from the clean face, so a lower form may lie behind a barrier. Another learned potential relaxed the lowest again. DFT relaxed 5 of the proposed structures.", "reaction": "WF6(g) → WF6*", "its_energy_eV": {"covered": {"rev-vdW-DF2": -0.68, "r²SCAN+rVV10": -1.18, "optB88-vdW": -0.75, "RPBE": 0.21, "range": "1.39 eV, 197% of their mean size (0.50 eV without RPBE)", "signs": "differ, but only by RPBE's"}, "clean": {"rev-vdW-DF2": -0.97, "r²SCAN+rVV10": -1.44, "optB88-vdW": -1.13, "RPBE": -0.26}}, "rise_from_the_clean_face_eV": {"rev-vdW-DF2": 0.29, "r²SCAN+rVV10": 0.25, "optB88-vdW": 0.38, "RPBE": 0.48, "range": "0.23 eV, 66% of their mean size (0.13 eV without RPBE)", "signs": "agree"}, "in_rev-vdW-DF2": {"bonded": "F to 1 Si (×2)", "bonded_on_the_clean_face": "F to 1 Si (×2)", "bonds_to_the_slab_Å": {"F5–Si(s)": [1.72], "F7–Si(s)": [1.72]}, "own_bonds_Å": {"W1–F2": 1.87, "W1–F3": 1.86, "W1–F4": 1.86, "W1–F5": 2.28, "W1–F6": 1.87, "W1–F7": 2.27}, "bader_charge_e": -1.37, "bader_charges_e": {"W1": 2.71, "F2": -0.62, "F3": -0.57, "F4": -0.57, "F5": -0.85, "F6": -0.62, "F7": -0.85}, "work_function_eV": {"the_layer_alone": 4.82, "with_it": 5.15}, "moment_of_the_cell_μB": 1.1, "to_the_nearest_spectators_Å": ["F5–H(l) 2.48", "F7–H(l) 2.99", "F2–H(l) 3.29"], "structure_Å": "W1 0.00 0.00 2.68; F2 1.31 -1.26 2.25; F3 -0.92 -0.94 3.99; F4 0.90 0.99 3.97; F5 1.40 1.41 1.56; F6 -1.32 1.23 2.21; F7 -1.34 -1.47 1.59; Si(s) 1.69 1.52 -0.14; Si(s) -1.33 -1.65 -0.13; H(l) 3.00 2.96 0.47; H(l) -3.38 -3.36 0.47; H(l) 3.04 -3.39 0.43"}, "run_times": ["a search for a fragment's layers with the learned potential PET-MAD (113 atoms): 2,451 s on 16 vCPUs (AMD EPYC).", "anneals by molecular dynamics, and relaxations with a learned potential, and not DFT (93 atoms): 118 s on one shared H100.", "relaxations with a learned potential, and not DFT, 2 runs (93 to 100 atoms): 1 to 2 s each on one shared H100.", "rev-vdW-DF2 relaxation of a slab in our DFT code, 10 runs (93 to 100 atoms): 58 to 836 s each on 16 vCPUs (AMD EPYC, Intel Xeon).", "rev-vdW-DF2 single point on a slab in our DFT code, with a search for lower electronic states, 4 runs (93 to 100 atoms): 25 to 305 s each on 16 vCPUs (AMD EPYC).", "a search for a fragment's poses with the learned potential PET-MAD (91 atoms): 800 s on 16 vCPUs (AMD EPYC).", "a search for a fragment's poses among spectators with the learned potential PET-MAD (100 atoms): 491 s on 16 vCPUs (Intel Xeon).", "r²SCAN+rVV10 single point on a slab in our DFT code, with a search for lower electronic states, 2 runs (93 to 100 atoms): 112 to 3,120 s each on 16 vCPUs (AMD EPYC, Intel Xeon).", "optB88-vdW single point on a slab in our DFT code, with a search for lower electronic states, 2 runs (93 to 100 atoms): 31 to 494 s each on 16 vCPUs (AMD EPYC, Intel Xeon).", "RPBE single point on a slab in our DFT code, with a search for lower electronic states, 2 runs (93 to 100 atoms): 34 to 155 s each on 16 vCPUs (AMD EPYC).", "rev-vdW-DF2 force constants of an adsorbate by finite differences in our DFT code, 2 runs (100 atoms): 991 to 1,097 s each on 16 vCPUs (Intel Xeon)."]}